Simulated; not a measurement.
{"subject": "Segregation of N to the coincidence interface of Mo(110) with Ru(0001)", "series": ["Guests at the coincidence interface of Mo(110) with Ru(0001), in which the guest changes", "N at the interfaces of Mo (bcc), in which the other material or the faces that meet changes"], "method": "Plane-wave PAW r²SCAN, at a cutoff of 510 eV, with no spin–orbit coupling, zero-point energy or entropy. The periodic cell has 154 sites and one guest for every 1.05 nm² of the interface, 9.5 Å from its images. Its size is fixed, and its second interface, whose atoms are held, is 13.3 Å away across the Mo. The learned potential PET-MAD proposed forms at the interface from 84 starts. r²SCAN relaxed 10 of those forms, mostly the likeliest to be lowest. The perfect crystal, in a cell of 128 sites, was searched likewise. The starts had the guest both on sites and in holes, and an atom that it replaces goes to the perfect crystal. A guest beside a vacancy wasn't tried, and a large one may lie lower there. Nor was it tried on the sites of the Ru or inside that, where it may lie lower. Relaxations ran to 0.015 eV/Å, looser than the program's default, on 4 k-points with a Gaussian smearing of 0.25 eV. Each energy is a single point on 24 k-points, at a smearing of 0.15 eV, with a search for lower electronic states, extrapolated to no smearing. In those the program solves a few k-points and interpolates to the rest, which isn't its default, and the search's trials take a coarser mesh. The other cells' meshes are about as dense. The other methods are such single points on r²SCAN's lowest structures, scaled to their own volume of Mo: PBEsol (480 eV, lengths × 0.9932) and RPBE (480 eV, lengths × 1.008). Neighbours are an element's atoms up to 1.25 times as far as its nearest. A segregation energy is a form's energy less that of the guest's lowest form in the perfect crystal, so a negative one means that the interface binds it. Whether the guest would dissolve or precipitate isn't tested.", "known_errors": "In our tests on 6 cases at interfaces, twice the area moved the lowest segregation energy by 0.04 eV on average (8% of the mean size, and at most 0.11 eV), and the change in the work of separation by 0.07 eV on average (8% of the mean size, and at most 0.18 eV). Harder searches on other potentials found a form over 0.05 eV lower, in the bulk or at the interface, in none of 20 random cases, and on the faces in 4 of 20. None of those tests had a compound wire or SiO2. ", "lab_check": "Too few measurements could be compared to pass or fail our segregation energies at interfaces. Against the only one, a loosely measured enthalpy at Al's interface with Al₂O₃, r²SCAN bound the guest too weakly, by 57% of the measured size.", "clean_interface": {"method": "r²SCAN", "surface_cells_of_wire_and_partner": [15, 16], "angle_between_their_shortest_lattice_vectors_deg": 24.7, "wire_strain_percent": 0, "partner_principal_strains_percent": [3.0, 0.9], "wire_thickness_A": 13.3, "partner_thickness_A": 8.6, "wire_atoms_in_a_full_layer": 15, "wire_atoms_added_at_the_interface": 0, "wires_outer_layers": [{"atoms": 15, "spacing_from_the_partners_first_layer_A": 2.27}], "pairs_across_the_interface": {"Mo-Ru": {"shortest_A": 2.43, "within_3.6_A": {"pairs_per_nm2": 51.3, "mean_A": 2.94}}}, "work_of_separation_J_m2": 4.95, "work_of_parting_one_layer_within_the_wire_J_m2": 5.99, "found_by": "learned potentials' searches over translations and the number of the wire's atoms, with the lowest forms relaxed in r²SCAN. The orientation and termination were chosen, and the interface was kept sharp."}, "in_the_perfect_crystal": [{"form": "interstitial", "r²SCAN": {"nearest_site_of_the_clean_cell_A": 1.58, "guest_to_neighbours_A": {"Mo": [1.93, 1.93, 2.19, 2.19, 2.19, 2.19]}, "guest_Voronoi_volume_A3": 9.2, "largest_move_of_the_host_A": 0.35, "guest_Bader_charge_e": -1.54}}, {"form": "in place of Mo", "r²SCAN": {"site_without_the_guest": {"neighbours": "14 Mo at a mean 2.91 Å", "Voronoi_volume_A3": 15.6}, "guest_off_that_site_A": 1.37, "guest_to_neighbours_A": {"Mo": [2.03, 2.12, 2.12, 2.12, 2.12]}, "guest_Voronoi_volume_A3": 12.8, "largest_move_of_the_host_A": 0.25, "guest_Bader_charge_e": -1.41, "above_the_lowest_eV": 1.05}}], "at_the_interface": [{"form": "interstitial, 2.1 Å from the plane", "such_places_per_nm2": 1.9, "r²SCAN": {"nearest_site_of_the_clean_cell_A": 1.49, "guest_to_neighbours_A": {"Mo": [1.97, 1.99, 2.11, 2.14, 2.2, 2.25]}, "guest_Voronoi_volume_A3": 9.4, "largest_move_of_the_host_A": 0.49, "guest_Bader_charge_e": -1.55, "segregation_energy_eV": -0.88}}, {"form": "interstitial, 2.1 Å from the plane", "such_places_per_nm2": 1.9, "r²SCAN": {"nearest_site_of_the_clean_cell_A": 1.48, "guest_to_neighbours_A": {"Mo": [1.96, 1.97, 2.13, 2.16, 2.18, 2.29]}, "guest_Voronoi_volume_A3": 9.5, "largest_move_of_the_host_A": 0.49, "guest_Bader_charge_e": -1.55, "segregation_energy_eV": -0.86}}, {"form": "interstitial, on the plane", "such_places_per_nm2": 1.9, "r²SCAN": {"nearest_site_of_the_clean_cell_A": 1.77, "guest_to_neighbours_A": {"Ru": [1.97, 1.99, 2.07], "Mo": [2.04, 2.12, 2.37]}, "guest_Voronoi_volume_A3": 9.4, "largest_move_of_the_host_A": 0.22, "guest_Bader_charge_e": -1.27, "segregation_energy_eV": -0.74}}, {"form": "interstitial, on the plane", "such_places_per_nm2": 1.9, "r²SCAN": {"nearest_site_of_the_clean_cell_A": 1.74, "guest_to_neighbours_A": {"Ru": [1.99, 2.01, 2.11], "Mo": [2.04, 2.14, 2.27]}, "guest_Voronoi_volume_A3": 9.3, "largest_move_of_the_host_A": 0.26, "guest_Bader_charge_e": -1.28, "segregation_energy_eV": -0.73}}, {"form": "interstitial, on the plane", "such_places_per_nm2": 1.9, "r²SCAN": {"nearest_site_of_the_clean_cell_A": 1.82, "guest_to_neighbours_A": {"Ru": [1.99, 2.04, 2.07], "Mo": [2.07, 2.1, 2.31]}, "guest_Voronoi_volume_A3": 9.4, "largest_move_of_the_host_A": 0.19, "guest_Bader_charge_e": -1.28, "segregation_energy_eV": -0.7}}, {"form": "interstitial, 1.4 Å from the plane", "such_places_per_nm2": 1.9, "r²SCAN": {"nearest_site_of_the_clean_cell_A": 1.6, "guest_to_neighbours_A": {"Mo": [1.96, 1.96, 2.01, 2.11, 2.16]}, "guest_Voronoi_volume_A3": 9.9, "largest_move_of_the_host_A": 0.37, "guest_Bader_charge_e": -1.45, "segregation_energy_eV": -0.69}}], "lowest_form": {"segregation_energy_eV": {"r²SCAN": -0.88, "PBEsol": -0.83, "RPBE": -0.76}, "agreement": "The methods agree on the sign. In r²SCAN, PBEsol and RPBE the interface binds the guest. They span 0.12 eV, or 14% of the largest."}, "cohesion": {"method": "The cell is parted between its two materials by 13 Å of vacuum, with a dipole correction, and relaxed. The change in the work of separation is the guest's energy on the faces less that in its lowest form at the interface (Rice and Wang's measure), so a positive one strengthens it and a negative one embrittles it. This is ideal brittle parting, with no plasticity, and it matters only as far as the guest gathers there. r²SCAN relaxed 5 of the potential's forms on the faces. The two materials stay joined at the cell's second interface.", "lab_check": "This sort missed its lab check, of the sign of a guest's effect on adhesion. With the guest in the lowest form that counted on either face, r²SCAN (in some cases r²SCAN+rVV10) had the right sign in 12 of 13 cases where it lowers a measured adhesion, and in 6 of 11 where it raises one (3 of 11 before we found values on oxides' faces unsound, and stopped counting them). With the guest kept on the wire's face those were 9 of 13 and 9 of 11. Most of the measurements are loose, and a bare face can be far more reactive than a real one.", "with_the_guest_on_the_face_of_the_wire": {"form": "added, 1.1 Å beyond the outermost plane of the face of Mo", "r²SCAN": {"guest_to_neighbours_A": {"Mo": [1.95, 1.95, 2.09]}, "largest_move_of_the_host_A": 0.13, "guest_Bader_charge_e": -1.28, "change_in_work_function_eV": 0.09, "segregation_energy_eV": -2.53}, "change_in_work_of_separation_eV_per_guest": {"r²SCAN": -1.65, "PBEsol": -1.54, "RPBE": -1.72}, "at_this_coverage": {"r²SCAN": {"J_m2": -0.25, "percent_of_the_clean_work": -5.1}}, "agreement": "The methods agree on the sign. In r²SCAN, PBEsol and RPBE it lowers the work of separation of the interface. They span 0.18 eV, or 10% of the largest."}, "with_the_guest_on_the_face_of_the_other_material": {"form": "added, 1.0 Å beyond the outermost plane of the face of Ru", "r²SCAN": {"guest_to_neighbours_A": {"Ru": [1.91, 1.91, 1.92]}, "largest_move_of_the_host_A": 0.12, "guest_Bader_charge_e": -0.94, "change_in_work_function_eV": 0.09, "segregation_energy_eV": -2.05}, "change_in_work_of_separation_eV_per_guest": {"r²SCAN": -1.17, "PBEsol": -1.13, "RPBE": -1.22}, "at_this_coverage": {"r²SCAN": {"J_m2": -0.18, "percent_of_the_clean_work": -3.6}}, "agreement": "The methods agree on the sign. In r²SCAN, PBEsol and RPBE it lowers the work of this parting, which isn't the easiest. They span 0.09 eV, or 7% of the largest."}}, "structure": {"about": "The lowest form at the interface, relaxed in r²SCAN, in Å, from the guest outwards. The interface is normal to z.", "cell": [[-5.457, -7.718, 0.0], [11.824, -2.573, 0.0], [-0.055, -0.078, 21.991]], "atoms": "N 0.00 0.00 0.00; Mo 1.15 -1.01 1.25; Mo -1.13 0.76 -1.46; Mo -0.06 1.88 0.96; Mo -1.83 -0.57 0.95; Mo 1.74 0.62 -1.20; Mo -0.06 -1.89 -1.22; Ru 0.74 -0.06 3.36; Mo 2.70 1.93 0.97; Mo -0.94 -3.20 0.98; Mo -2.79 1.92 0.99; Mo 2.69 -1.95 -1.25; Mo 0.85 3.23 -1.26; Mo -2.79 -1.92 -1.27; Mo 0.84 -0.64 -3.49; Ru -1.43 1.33 3.24; Mo 3.70 -0.63 0.98; Ru -1.71 -1.44 3.26; Mo 1.79 -3.40 0.97; Mo -1.89 3.25 -1.28; Mo -3.72 0.66 -1.28; Mo -0.06 1.95 -3.52; Mo -1.90 -0.64 -3.52; Ru 1.08 2.55 3.19; Ru 0.57 -2.97 3.28; Mo 4.48 0.64 -1.29; Ru 3.30 0.90 3.26; Mo 0.84 -4.51 -1.27; Mo -4.62 -0.68 0.93; Mo -0.89 4.58 0.96; Mo 2.66 1.94 -3.48; Ru 3.08 -1.88 3.17; Mo -0.97 -3.21 -3.48; Mo -2.84 1.97 -3.55; Mo 3.57 3.22 -1.27; Mo -3.66 -3.26 0.97; Mo 3.56 -0.63 -3.48; Ru -3.92 0.31 3.14; Mo 1.74 -3.20 -3.48; Ru -1.34 3.99 3.27; Ru -0.82 -0.09 5.38; Mo 4.46 -3.24 0.96; Mo 5.32 1.88 0.96; Ru 1.76 1.13 5.38; Mo -0.97 4.52 -3.50; Ru 1.48 -1.64 5.37; Mo -4.62 -0.63 -3.50; Ru -3.81 3.00 3.25; Mo -3.66 4.44 0.99; Mo -5.43 1.94 0.97; Mo -0.98 0.66 -5.73; Mo 5.40 -1.92 -1.27; Ru -4.27 -2.40 3.26; Mo 3.59 -4.51 -1.27; Ru 3.54 3.56 3.16; Mo -5.51 -1.92 -1.29; Ru -0.54 2.64 5.36; Mo -3.70 -3.21 -3.50; Mo 1.75 0.65 -5.73; Mo -0.07 -1.92 -5.72; Ru -1.02 -2.83 5.40; Ru 2.88 -4.52 3.25; Ru -3.04 1.58 5.38; Ru -3.29 -1.16 5.34; Ru 5.51 -0.73 3.27; Mo 4.47 -3.20 -3.49; Mo 2.66 -1.92 -5.71; Mo 0.85 3.23 -5.73; Mo -2.79 -1.92 -5.73; Mo 5.38 1.94 -3.49; Ru 3.96 -0.56 5.39; Mo -1.88 3.24 -5.73; Mo -3.71 0.66 -5.73; Ru 1.96 3.85 5.35; Ru 1.30 -4.35 5.38; Ru 5.94 2.07 3.30; Ru 4.25 2.19 5.35; Ru -6.37 -0.90 3.26; Mo 6.30 -0.63 -3.50; Mo 4.48 0.66 -5.71; Mo 0.84 -4.49 -5.72; Ru 3.81 -3.25 5.37; Mo 7.22 0.65 -1.27; Ru -2.88 4.28 5.37; Mo 3.57 3.23 -5.72; Ru 0.82 -0.17 7.45; Ru -5.53 0.43 5.34; Ru -1.47 1.36 7.45; Ru -1.73 -1.38 7.47; Ru 1.03 2.58 7.41; Mo 0.84 -0.64 -7.93; Ru 0.56 -2.93 7.45; Mo 5.38 -1.91 -5.72; Mo 3.57 -4.49 -5.72; Mo -1.89 -0.62 -7.94; Mo -5.52 -1.91 -5.73; Mo -0.06 1.95 -7.95; Ru 3.34 0.90 7.46; Ru -5.82 -2.36 5.34; Ru 3.06 -1.84 7.44; Ru -3.95 0.30 7.40; Ru 6.46 0.57 5.36; Ru -1.28 4.07 7.42; Mo 2.66 1.93 -7.94; Mo -0.98 -3.21 -7.94; Mo -2.79 1.95 -7.93; Mo 3.57 -0.64 -7.94; Mo 1.75 -3.21 -7.94; Ru -3.78 2.99 7.45; Ru -4.22 -2.45 7.44; Ru 3.52 3.61 7.43; Mo 8.11 1.95 -3.50; Ru 2.91 -4.54 7.42; Mo -4.61 -0.62 -7.92; Mo -0.97 4.53 -7.95; Mo 7.20 0.67 -5.73; Ru 5.56 -0.73 7.46; Mo -3.70 -3.20 -7.95; Ru -0.72 -0.17 9.53; Mo 4.48 -3.20 -7.95; Ru 5.83 2.07 7.45; Ru 1.75 1.21 9.51; Mo 5.39 1.94 -7.94; Ru 1.43 -1.61 9.55; Ru -6.44 -0.87 7.44; Ru -0.58 2.66 9.55; Ru -1.04 -2.83 9.63; Ru -3.31 -1.13 9.53; Mo 6.31 -0.63 -7.94; Mo -1.00 0.74 -10.16; Ru -3.01 1.63 9.67; Mo -0.05 -1.89 -10.14; Mo 1.73 0.56 -10.17; Ru 3.95 -0.57 9.63; Ru 1.38 -4.31 9.51; Ru 1.93 3.90 9.60; Ru 4.28 2.16 9.55; Mo -2.77 -1.94 -10.15; Mo 2.69 -1.93 -10.18; Mo 0.85 3.20 -10.19; Mo -1.86 3.26 -10.16; Ru 3.85 -3.24 9.60; Mo -3.72 0.62 -10.16; Ru -2.85 4.27 9.55; Ru -5.51 0.43 9.53; Mo 4.51 0.68 -10.14; Mo 0.77 -4.55 -10.17; Mo 3.56 3.25 -10.18; Ru -5.85 -2.39 9.50; Ru 6.36 0.62 9.53; Mo 8.12 1.95 -7.95; Mo -4.52 3.23 -10.16; Mo 5.37 -1.91 -10.15; Mo -5.45 -1.82 -10.15; Mo 3.55 -4.50 -10.19"}, "run_times": ["relaxations with the learned potential PET-MAD, which propose the guest's sites, 3 runs (128 to 154 atoms): 62 to 372 s each on 16 vCPUs (AMD EPYC).", "r²SCAN relaxation, 3 runs (128 to 129 atoms): 151 to 304 s each on 8 vCPUs (AMD EPYC).", "r²SCAN single point, with a search for lower electronic states, in the DFT code, 13 runs (128 to 155 atoms): 35 to 111 s each on one H200.", "PBEsol stresses of the perfect crystal, for its lattice, in the DFT code (1 atoms): 5 s on 16 vCPUs (AMD EPYC).", "PBEsol single point, with a search for lower electronic states, in the DFT code, 4 runs (128 to 155 atoms): 269 to 1,083 s each on 16 vCPUs (AMD EPYC, Intel Xeon).", "RPBE stresses of the perfect crystal, for its lattice, in the DFT code (1 atoms): 4 s on 16 vCPUs (AMD EPYC).", "RPBE single point, with a search for lower electronic states, in the DFT code, 4 runs (128 to 155 atoms): 164 to 1,195 s each on 16 vCPUs (AMD EPYC).", "r²SCAN relaxation, 19 runs (154 to 155 atoms): 304 to 1,287 s each on 16 vCPUs (AMD EPYC, Intel Xeon).", "r²SCAN single point, with a search for lower electronic states, in the DFT code (154 atoms): 1,834 s on 16 vCPUs (AMD EPYC).", "r²SCAN relaxation, 2 runs (154 atoms): 18 to 25 s each on one H200.", "PBEsol single point, with a search for lower electronic states, in the DFT code, 4 runs (154 to 155 atoms): 40 to 43 s each on one H200.", "RPBE single point, with a search for lower electronic states, in the DFT code, 4 runs (154 to 155 atoms): 43 to 65 s each on one H200."]}